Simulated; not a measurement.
{"formula": "La2CoAgN", "space_group": "P4/mmm", "property": "magnetic moments under pressure", "method": {"name": "r²SCAN, from cells of slightly less and more volume with the shape and atoms relaxed, at 0 K", "program": "dft", "known_error": "In our tests of r²SCAN on three strongly magnetic metals, the net moment's fall with pressure was within 12% of the measured one in two of them, but three times too small in YFe₂, and in 29 crystals whose d ln m/d ln V was 1 or more, another meta-GGA found no magnetic order in half, and typically differed by a factor of two in the rest."}, "notes": ["The remaining notes are on the crystal's structure and ground state.", "r²SCAN can give a metal moments that are too large, or that the real one lacks, and can choose the wrong order.", "r²SCAN puts the magnetic metals Cr, Fe and Co too low in energy beside many of their compounds, so this crystal's energy above the hull may be too high."], "values": {"log_moment_slope_with_log_volume": 1.17, "hydrostatic_bulk_modulus_GPa": 89.8}, "structure": {"cell": {"a": 5.299, "c": 3.681}, "sites": [["La", "2e", 0, 0.5, 0.5], ["Co", "1a", 0, 0, 0], ["Ag", "1c", 0.5, 0.5, 0], ["N", "1b", 0, 0, 0.5]], "relaxed_in": "r²SCAN", "starting_structure": "a calculated one from the Alexandria database"}, "ground_state": {"method": "r²SCAN", "program": "dft", "energy_above_hull_meV_per_atom": 93, "magnetic_order": "antiferromagnetic"}, "notes_on_the_results": {"notes": ["With 2% less and more volume (steps of 0.02 in ln V), and the shape and atoms relaxed, in the same magnetic order, the pressure changes by +1.87 and −1.72 GPa, which is a bulk modulus of 89.8 GPa. Each 1% of volume changes a by 0.39% and c by 0.22%.", "The integral of the spin density's size, which is 0.49 μB per atom, changes by −2.38% when squeezed and by +2.31% when stretched, so d ln m/d ln V is 1.17."]}, "run_times": {"this_property": ["r²SCAN relaxation in a fixed cell, 6 runs (10 atoms, 420 k-points, spin-polarised, 1 step): 25 to 39 s each on 16 vCPUs (Intel Xeon), summing to 3.1 min."]}}